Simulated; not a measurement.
{"formula": "LaInSe2", "space_group": "R-3m", "property": "band gap", "method": {"name": "HSE06, without phonons or spin–orbit coupling, but for the values that name the coupling", "program": "dft", "known_error": "In our tests on 150 semiconductors to which it gave 1 to 4 eV, HSE06 missed the measured gap by 0.3 eV on average, and was up to about 1 eV too narrow in ionic ones."}, "notes": ["Coordinates of k are in the reciprocal axes of the conventional cell."], "structure": {"cell": {"a": 4.356, "c": 22.822}, "sites": [["La", "3a", 0, 0, 0], ["In", "3b", 0, 0, 0.5], ["Se", "6c", 0, 0, 0.2606]], "relaxed_in": "r²SCAN+rVV10", "starting_structure": "a calculated one from the Alexandria database"}, "values": {"band_gap_eV": 1.43, "gap_type": "indirect", "valence_top_at": "zone-boundary point k = (0, 0, 1.5)", "conduction_bottom_at": "zone-boundary point k = (0, 0.5, 1)", "least_direct_gap_eV": 2.11, "least_direct_gap_at": "zone-boundary point k = (0, 0, 1.5)", "band_gap_with_spin_orbit_eV": 1.42}, "ground_state": {"method": "r²SCAN+rVV10", "program": "dft", "energy_above_hull_meV_per_atom": 106, "band_gap_eV": 1.23, "magnetic_order": "none"}, "notes_on_the_results": {"notes": ["The gap with spin–orbit coupling is HSE06's, less the 0.01 eV that the coupling takes from the gap in r²SCAN on this structure.", "The remaining notes are on the crystal's structure and ground state.", "Another structure of this formula, one from Alexandria in space group Amm2, lies 84 meV per atom below the crystal."]}, "run_times": {"this_property": ["HSE06 single point with band energies (4 atoms, 108 k-points, bands at 4 k-points): 15 s on 16 vCPUs (Intel Xeon).", "r²SCAN single point, 2 runs (4 atoms): 5 s (81 k-points) and 6 s (338 k-points) on 4 vCPUs (Intel Xeon).", "r²SCAN single point with band energies, 2 runs (4 atoms, 81 k-points): 6 s (bands at 42 k-points) and 8 s (bands at 69 k-points) on 4 vCPUs (Intel Xeon).", "r²SCAN+SOC single point with band energies (4 atoms, 81 k-points, with a search for the band edges over many further k-points): 8 s on 16 vCPUs (Intel Xeon).", "Together these used 7.8 vCPU-minutes.", "Of these, the runs added for a study of the band edges with spin–orbit coupling (methods run: r²SCAN, r²SCAN+SOC) used 3.8 vCPU-minutes.", "A calculation may also rest on runs that weren't added for it."]}}